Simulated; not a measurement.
{"title": "CF₄ breaking its C–F bond, on bare anatase TiO₂(101)", "sort": "an etchant's dissociation", "process": "chemical etching, by neutral molecules or atoms in a vacuum, with no ions, light or solvent", "equation": "the surface + CF₄(g) → CF₃ (on 1 O) + F (on 1 Ti)", "notation": "A star marks an atom that is bound to the rest of the solid, a dot a dangling bond, and (g) one molecule or atom in the gas.", "surface": "bare anatase TiO₂(101).", "molecules": ["CF₄, carbon tetrafluoride"], "series": [{"series": "A molecule breaks one of its bonds on a bare surface (the surface: bare anatase TiO₂(101))", "what_changes": "the etchant", "here": "CF₄"}, {"series": "A molecule breaks one of its bonds on a bare surface (the etchant: CF₄)", "what_changes": "the surface and its site", "here": "bare anatase TiO₂(101)"}], "method": {"slab": "The slab was cut from the bulk crystal, with 4 corrugated layers, of which the lowest is held. Its back is bare and relaxed. For this record DFT relaxed all but the 36 held atoms of the slab's 144 (Ti₄₈O₉₆), in a periodic cell of 11.33 by 10.25 Å at 90° (1.16 nm²) that is 30 Å high.", "dft": "Plane-wave PAW DFT, with a cutoff of 570 eV (around which the plane waves fade out), the Γ point alone, Gaussian smearing of 0.01 eV and a dipole correction. Each gas is one molecule in a box, at the same cutoff. Structures were converged on r²SCAN+rVV10's own forces, to 0.03 eV/Å unless a doubt says otherwise, by our optimiser, in which a learned potential only chooses the next point. Each energy is then a single point with a search for lower electronic states, magnetic ones included. The values in HSE06-D3(BJ), rev-vdW-DF2, RPBE and ωB97M-V are such single points on r²SCAN+rVV10's structures, and not those methods' own minima or saddles. RPBE has no dispersion term, so can put a state that dispersion binds, as it does a large adsorbed molecule, far too high.", "search": "Paths were searched with the potential PET-MAD (PET-MAD-S 1.6, learned from r²SCAN without spin), with D3(BJ) added. From 2 choices of reacting atoms it relaxed 99 poses with the bonds half made, tried to climb from 5 of them to saddles, and drove the bonds from 10 other starts, and found 15 paths, repeats included. 4 of the lowest paths were then tried in DFT. The record gives one that runs downhill from the gas if there is one, and otherwise the lowest, preferring those without side reactions. Each saddle has a negative curvature in DFT, and was followed down on both sides. A lower path, or another reaction altogether, may exist. Any barrier between the gas and the path's start wasn't searched for in DFT. Beside those counts, a second search from 24 new starts, with another learned potential, offered DFT two further paths. The path that is given came from it. The lowest product was sought from poses of the whole gas, and then by 432 relaxations in another learned potential, with the fragments set down at random sites or as in like cases' products. DFT relaxed 3 of the forms that those searches gave. The times that are listed leave out those searches' runs on the potentials.", "zero_point_terms": "They are harmonic, from the vibrations of 12 atoms at and around the reacting bonds, with all the others held.", "warnings": "The optimiser's points go through the program's interface for dynamics, which can warn of a trajectory's energy whenever the search jumps to an unrelated structure. A real change of electronic state at a given structure shows against its single point, and is then listed as a doubt."}, "known_errors": ["This sort of step hasn't been checked against measurements. Where 17 saddles from the same search were set against experiments, mostly for small molecules on silicon and metals, r²SCAN+rVV10's energy from the gas was off by 0.38 eV on average (70% of their mean size), and too low in 16.", "In a random 44 steps with a whole barrier, a harder search from another seed moved that by a mean 0.04 eV (3%), and lowered no highest saddle by over 0.05 eV, but in two it found only a barrier 0.3 or 0.5 eV (5 or 48%) higher. Of eight with a partial or stray path, it lowered one by 1.05 eV (75% of those barriers' mean). Of 11 with no barrier, it gave a saddle in one. ", "Energies are electronic ones, extrapolated to no smearing, with no zero-point, thermal or entropy terms and no spin–orbit coupling. They hold for this slab and coverage, and the slab's size wasn't varied for this case.", "The usual search tries only some starts, at nearby pairs of sites, so for a dissociation it can miss a much easier route, such as an attack from another side or by a farther atom."], "reacting_bonds": {"mechanism_searched": "One C–F bond parts. The halves were drawn towards open atoms of the surface, but are free to end anywhere, or to part further.", "site_and_mechanism": "with F drawn to Ti and C to O", "bonds_to_break": ["F146–C145"], "pairs_that_the_search_drew_together": ["Ti133–F146", "O139–C145"]}, "outcome": "One saddle was found on the path.", "values": [{"quantity": "barrier", "definition": "The energy of the saddle less that of the path's start.", "eV": {"r²SCAN+rVV10": 2.37, "HSE06-D3(BJ)": 2.65, "rev-vdW-DF2": 2.25, "RPBE": 2.54, "ωB97M-V": 2.64}, "agreement": "The slab's 4 methods with dispersion span 0.40 eV, or 17% of r²SCAN+rVV10's value.", "zero_point_term_to_add_eV": {"r²SCAN+rVV10": -0.05}}, {"quantity": "saddle's energy from the gas", "definition": "The energy of the saddle less that of the reactants apart. It's negative where the saddle lies below the gas's level.", "eV": {"r²SCAN+rVV10": 2.06, "HSE06-D3(BJ)": 2.43, "rev-vdW-DF2": 2.06, "RPBE": 2.71, "ωB97M-V": 2.35}, "agreement": "The slab's 4 methods with dispersion agree on the sign, and span 0.37 eV, or 18% of r²SCAN+rVV10's value. RPBE, without dispersion, has the same sign as r²SCAN+rVV10.", "zero_point_term_to_add_eV": {"r²SCAN+rVV10": -0.03}}, {"quantity": "reverse barrier", "definition": "The energy of the saddle less that of the path's end.", "eV": {"r²SCAN+rVV10": 3.43, "HSE06-D3(BJ)": 3.63, "rev-vdW-DF2": 3.19, "RPBE": 3.12, "ωB97M-V": 3.69}, "agreement": "The slab's 4 methods with dispersion span 0.50 eV, or 15% of r²SCAN+rVV10's value.", "zero_point_term_to_add_eV": {"r²SCAN+rVV10": -0.04}}, {"quantity": "largest rise", "definition": "Each method's own largest rise from one state to a later one, between the reactants and the products, among the states that it calculated. In r²SCAN+rVV10 it's from the path's start to the saddle.", "eV": {"r²SCAN+rVV10": 2.37, "HSE06-D3(BJ)": 2.65, "rev-vdW-DF2": 2.25, "RPBE": 2.71, "ωB97M-V": 2.64}, "agreement": "The slab's 4 methods with dispersion span 0.40 eV, or 17% of r²SCAN+rVV10's value.", "zero_point_term_to_add_eV": {"r²SCAN+rVV10": -0.05}}, {"quantity": "adsorption energy", "definition": "The energy of the path's start less that of the reactants apart. It's negative where the gas binds, before it reacts. Only places near the reacting sites were searched.", "eV": {"r²SCAN+rVV10": -0.32, "HSE06-D3(BJ)": -0.22, "rev-vdW-DF2": -0.19, "RPBE": 0.18, "ωB97M-V": -0.3}, "agreement": "The slab's 4 methods with dispersion agree on the sign, and span 0.13 eV, or 41% of r²SCAN+rVV10's value. RPBE, without dispersion, has the opposite sign to r²SCAN+rVV10.", "zero_point_term_to_add_eV": {"r²SCAN+rVV10": 0.02}}, {"quantity": "reaction energy", "definition": "The energy of the path's end less that of the reactants apart. It's negative where the step releases energy. The product is the minimum in which this path ends, and may not be the lowest.", "eV": {"r²SCAN+rVV10": -1.37, "HSE06-D3(BJ)": -1.2, "rev-vdW-DF2": -1.14, "RPBE": -0.41, "ωB97M-V": -1.35}, "agreement": "The slab's 4 methods with dispersion agree on the sign, and span 0.23 eV, or 17% of r²SCAN+rVV10's value. RPBE, without dispersion, has the same sign as r²SCAN+rVV10.", "zero_point_term_to_add_eV": {"r²SCAN+rVV10": 0.02}}], "rate_constants": {"about": "log₁₀ of rates in s⁻¹ over one saddle at one site, by harmonic transition-state theory. Each takes its method's energies, and r²SCAN+rVV10's quantum vibrations of the atoms that the zero-point terms cover, with those under 50 cm⁻¹ raised to that. The spread is that of the methods with dispersion. It isn't the whole error, since tunnelling, other paths, anharmonic motion and the other atoms' entropy are left out. None is given where a barrier is too low for the theory, or from a molecule that the method binds by under 3kT. They haven't been checked against measurements, and aren't rates of growth or etching.", "tables": [{"of": "From the gas over the saddle. It's for a free site and an ideal gas at 1 Torr, and holds while adsorbed molecules mostly desorb again. None is given where they would mostly fill the site.", "rates": [{"celsius": 25, "log10_per_second": {"r²SCAN+rVV10": -33.0, "HSE06-D3(BJ)": -39.3, "rev-vdW-DF2": -33.0, "RPBE": -44.1, "ωB97M-V": -37.9}, "spread_in_decades": 6.3}, {"celsius": 250, "log10_per_second": {"r²SCAN+rVV10": -17.8, "HSE06-D3(BJ)": -21.4, "rev-vdW-DF2": -17.8, "RPBE": -24.1, "ωB97M-V": -20.6}, "spread_in_decades": 3.6}, {"celsius": 600, "log10_per_second": {"r²SCAN+rVV10": -9.5, "HSE06-D3(BJ)": -11.6, "rev-vdW-DF2": -9.5, "RPBE": -13.3, "ωB97M-V": -11.2}, "spread_in_decades": 2.1}]}, {"of": "From the path's start over the saddle. The molecule can desorb instead, so this doesn't rank gases by how readily they react.", "rates": [{"celsius": 25, "log10_per_second": {"r²SCAN+rVV10": -27.3, "HSE06-D3(BJ)": -32.0, "rev-vdW-DF2": -25.3, "RPBE": null, "ωB97M-V": -32.0}, "spread_in_decades": 6.7}, {"celsius": 250, "log10_per_second": {"r²SCAN+rVV10": -10.3, "HSE06-D3(BJ)": -13.0, "rev-vdW-DF2": -9.2, "RPBE": null, "ωB97M-V": -13.0}, "spread_in_decades": 3.8}, {"celsius": 600, "log10_per_second": {"r²SCAN+rVV10": -1.3, "HSE06-D3(BJ)": null, "rev-vdW-DF2": null, "RPBE": null, "ωB97M-V": -2.8}}]}, {"of": "Backwards from the path's end over the saddle.", "rates": [{"celsius": 25, "log10_per_second": {"r²SCAN+rVV10": -44.3, "HSE06-D3(BJ)": -47.7, "rev-vdW-DF2": -40.3, "RPBE": -39.1, "ωB97M-V": -48.8}, "spread_in_decades": 8.5}, {"celsius": 250, "log10_per_second": {"r²SCAN+rVV10": -19.5, "HSE06-D3(BJ)": -21.5, "rev-vdW-DF2": -17.2, "RPBE": -16.6, "ωB97M-V": -22.1}, "spread_in_decades": 4.9}, {"celsius": 600, "log10_per_second": {"r²SCAN+rVV10": -6.3, "HSE06-D3(BJ)": -7.5, "rev-vdW-DF2": -5.0, "RPBE": -4.6, "ωB97M-V": -7.9}, "spread_in_decades": 2.9}]}]}, "notes": ["A separate search over sites and conformers found no product of this equation alone that lies more than 0.05 eV below this path's."], "states": {"about": "All of these are r²SCAN+rVV10's, unless a key names another method. An atom's number is its place in the cell, and a bonded neighbour is any atom within about 1.3 times the sum of the covalent radii, which at a saddle can be a mere contact. Energies count from the surface before the step, with any arriving gas far away. An imaginary wavenumber is from DFT's curvature along a direction that the optimiser's model gave, so its size is a lower limit. Stiff vibrations are the harmonic ones above 1300 cm⁻¹, of the atoms around the reacting bonds alone. A slab's gap and edges are those of the whole thin slab at its k-points, surface states and underside included, so they aren't the material's own. Where a molecule has no bound empty level, its LUMO is a state of its box. The dipole is the whole cell's, and is positive where its positive end is on top.", "in_order": [{"state": "the surface before the step", "is": "a minimum", "bonded_neighbours_Å": {"Ti133": "O109 1.77, O139 1.82, O127 1.97, O128 1.97, O123 2.03", "O139": "Ti133 1.82, Ti115 1.83"}, "bader_charges_e": {"Ti133": 2.29, "O139": -1.04}, "gap_eV": {"r²SCAN+rVV10": 2.89, "HSE06-D3(BJ)": 4.03}, "band_edges_from_the_vacuum_eV": {"r²SCAN+rVV10": {"highest_filled": -7.85, "lowest_empty": -4.96}, "HSE06-D3(BJ)": {"highest_filled": -8.58, "lowest_empty": -4.55}}, "dipole_e_Å": 0.0}, {"state": "the arriving gas", "is": "a molecule of CF₄", "lengths_Å": {"F146–C145": 1.32}, "bonded_neighbours_Å": {"C145": "F147 1.32, F146 1.32, F149 1.32, F148 1.32", "F146": "C145 1.32"}, "bader_charges_e": {"C145": 2.66, "F146": -0.66}, "homo_lumo_gap_eV": {"r²SCAN+rVV10": 10.81, "HSE06-D3(BJ)": 11.9}}, {"state": "the path's start", "is": "a minimum", "energy_eV": -0.32, "lengths_Å": {"F146–C145": 1.35, "Ti133–F146": 2.5, "O139–C145": 3.19}, "bonded_neighbours_Å": {"Ti133": "O109 1.78, O139 1.83, O127 1.97, O128 1.97, O123 2.03, F146 2.50", "O139": "Ti133 1.83, Ti115 1.83", "C145": "F149 1.31, F148 1.31, F147 1.32, F146 1.35", "F146": "C145 1.35, Ti133 2.50"}, "bader_charges_e": {"Ti133": 2.31, "O139": -1.05, "C145": 2.66, "F146": -0.68, "sum over the atoms from the gas": 0.0}, "gap_eV": {"r²SCAN+rVV10": 2.89, "HSE06-D3(BJ)": 4.03}, "dipole_e_Å": 0.17}, {"state": "the saddle", "is": "a saddle", "energy_eV": 2.06, "lengths_Å": {"F146–C145": 2.01, "Ti133–F146": 1.94, "O139–C145": 2.12}, "imaginary_wavenumber_per_cm": 362, "stiff_vibrations_per_cm": [1417], "bonded_neighbours_Å": {"Ti133": "O109 1.88, O139 1.92, O128 1.97, O127 1.97, O123 1.98, F146 1.94", "O139": "Ti115 1.84, Ti133 1.92", "C145": "F148 1.27, F147 1.29, F149 1.29", "F146": "Ti133 1.94"}, "bader_charges_e": {"Ti133": 2.38, "O139": -1.05, "C145": 2.49, "F146": -0.63, "sum over the atoms from the gas": -0.06}, "gap_eV": {"r²SCAN+rVV10": 2.53, "HSE06-D3(BJ)": 3.61}, "dipole_e_Å": 0.4}, {"state": "the path's end", "is": "a minimum", "energy_eV": -1.37, "lengths_Å": {"F146–C145": 3.12, "Ti133–F146": 1.77, "O139–C145": 1.33}, "bonded_neighbours_Å": {"Ti133": "F146 1.77, O123 1.90, O127 1.96, O128 1.97, O109 2.02, O139 2.14", "O139": "C145 1.33, Ti115 2.07, Ti133 2.14", "C145": "F147 1.32, F148 1.36, F149 1.37, O139 1.33", "F146": "Ti133 1.77"}, "bader_charges_e": {"Ti133": 2.4, "O139": -1.28, "C145": 2.54, "F146": -0.6, "sum over the atoms from the gas": -0.07}, "gap_eV": {"r²SCAN+rVV10": 2.88, "HSE06-D3(BJ)": 4.02}, "dipole_e_Å": -0.36}]}, "structures": {"about": "Positions in Å of the reacting groups and the atoms that hold them, with the vacuum along +z. The minima and saddles are r²SCAN+rVV10's. The slab is periodic in its plane, so two bonded atoms may be printed a cell apart.", "the path's start": "O109 1.89 1.96 16.45; Ti115 1.89 3.79 17.40; O123 1.89 -0.94 17.39; O127 -0.01 0.52 18.13; O128 3.78 0.52 18.13; Ti133 1.89 1.01 17.95; O139 1.89 2.62 18.82; C145 1.98 0.77 21.41; F146 1.89 0.05 20.26; F147 2.01 -0.09 22.41; F148 3.09 1.47 21.39; F149 0.93 1.55 21.51", "the saddle": "O109 1.89 2.00 16.52; Ti115 1.88 3.82 17.36; O123 1.89 -0.90 17.40; O127 -0.04 0.53 18.08; O128 3.81 0.53 18.09; Ti133 1.89 0.95 18.07; O139 1.88 2.72 18.84; C145 1.68 2.46 20.94; F146 1.87 0.69 19.99; F147 1.15 1.71 21.84; F148 2.93 2.65 21.08; F149 0.95 3.51 20.81", "the path's end": "O109 1.89 2.10 16.60; Ti115 1.89 3.91 17.20; O123 1.88 -0.83 17.38; O127 -0.05 0.57 18.09; O128 3.82 0.58 18.08; Ti133 1.88 0.87 18.22; O139 1.85 2.87 18.99; C145 1.80 3.48 20.16; F146 1.90 0.38 19.91; F147 1.74 2.65 21.19; F148 2.90 4.27 20.35; F149 0.72 4.31 20.25"}, "run_times": ["search for the step's paths with the learned potential PET-MAD and D3(BJ) (149 atoms): 1,171 s on 16 vCPUs (AMD EPYC).", "starts for a second search with the learned potential PET-MAD and D3(BJ) (149 atoms): 306 s on 8 vCPUs (Intel Xeon).", "searches for saddles and their ends with a learned potential, and not DFT (149 atoms): 38 s on one shared H100.", "single points on a second search's paths with the learned potential PET-MAD and D3(BJ) (149 atoms): 83 s on 4 vCPUs (Intel Xeon).", "r²SCAN+rVV10 relaxation, with the learned potential PET-MAD choosing the steps, 6 runs (144 to 149 atoms): 66 to 212 s each on 16 vCPUs (AMD EPYC 9755, Intel Xeon, Intel Xeon 6975P-C).", "r²SCAN+rVV10 single point, with a search for lower electronic states, 9 runs (144 to 149 atoms): 89 to 244 s each on 16 vCPUs (AMD EPYC, AMD EPYC 9755, Intel Xeon 6975P-C).", "r²SCAN+rVV10 relaxation of a molecule in the DFT code, with the learned potential PET-MAD choosing the steps (5 atoms): 15 s on 8 vCPUs (AMD EPYC).", "r²SCAN+rVV10 single point of a molecule in the DFT code, with a search for lower electronic states (5 atoms): 16 s on 8 vCPUs (AMD EPYC).", "r²SCAN+rVV10 search for saddles and their ends in the DFT code, with the learned potential PET-MAD choosing the steps (149 atoms): 2,540 s on 16 vCPUs (AMD EPYC 9755).", "rev-vdW-DF2 single point of a molecule in the DFT code, with a search for lower electronic states (5 atoms): 10 s on 8 vCPUs (AMD EPYC).", "RPBE single point of a molecule in the DFT code, with a search for lower electronic states (5 atoms): 5 s on 8 vCPUs (AMD EPYC).", "HSE06-D3(BJ) single point of a molecule in the DFT code, with a search for lower electronic states (5 atoms): 13 s on 8 vCPUs (AMD EPYC).", "ωB97M-V single point of a molecule in the DFT code, with a search for lower electronic states (5 atoms): 56 s on 8 vCPUs (AMD EPYC).", "rev-vdW-DF2 single point, with a search for lower electronic states (144 atoms): 51 s on 16 vCPUs (AMD EPYC).", "RPBE single point, with a search for lower electronic states (144 atoms): 33 s on 16 vCPUs (AMD EPYC).", "HSE06-D3(BJ) single point, with a search for lower electronic states (144 atoms): 17 s on one H200.", "ωB97M-V single point, with a search for lower electronic states (144 atoms): 1,498 s on 16 vCPUs (Intel Xeon).", "rev-vdW-DF2 single points on 3 structures in the DFT code, with a search for lower electronic states (149 atoms): 653 s on 16 vCPUs (Intel Xeon).", "RPBE single points on 3 structures in the DFT code, with a search for lower electronic states (149 atoms): 120 s on 16 vCPUs (AMD EPYC).", "HSE06-D3(BJ) single points on 3 structures in the DFT code, with a search for lower electronic states (149 atoms): 3,678 s on 16 vCPUs (Intel Xeon).", "ωB97M-V single points on 3 structures in the DFT code, with a search for lower electronic states (149 atoms): 4,591 s on 16 vCPUs (AMD EPYC).", "r²SCAN+rVV10 force constants by finite differences in the DFT code, 4 runs (144 to 149 atoms): 353 to 1,582 s each on 16 vCPUs (AMD EPYC, Intel Xeon).", "r²SCAN+rVV10 force constants by finite differences in the DFT code (5 atoms): 65 s on 8 vCPUs (AMD EPYC)."]}